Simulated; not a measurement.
{"formula": "Ta2GaC", "space_group": "R-3m", "property": "optical response and colour of a metal", "method": {"name": "r²SCAN", "program": "dft", "known_error": "In our tests on 21 metals, its reflectance near 633 nm missed the measured one by 4 percentage points in the median, but by 19 to 28 in copper, TiN and AuAl₂, and in an earlier test by 38 in VN."}, "notes": ["The spectrum is that of independent particles, without local fields or spin–orbit coupling. The free electrons' damping isn't calculated, but taken as 0.1 eV. The transitions between bands are smeared by 0.1 eV, and their lifetimes, which would smooth peaks and dips, are left out.", "A reflectance is a flat surface's at normal incidence, and the colour is that of its mirror reflection in daylight. They and ε are means over polarisations. The film is free-standing and has that mean ε, and the sunlight is AM1.5G. The sphere is far smaller than the wavelength, and a value for a range is a mean over photon energy. The dip is the lowest clear local minimum from 390 to 750 nm, and its place is only rough.", "The lowest plasmon is taken as the first energy at which ε₁ rises through zero with an ε₂ under 2, or under 5 if that zero is sharp. The strongest peak of energy loss can lie far higher. Over 8 eV ε₁ often grazes zero, so the plasmon can be many eV wide, and another zero could have counted. Its energy hasn't been tested against measurement."], "caution": "The crystal's structure or ground state is in some doubt; see the notes after the results.", "values": {"unscreened_plasma_energy_of_free_electrons_eV": 5.37, "least_unscreened_plasma_energy_over_polarisations_eV": 5.18, "polarisation_of_plasmon_and_onset": "none, as they are those of the mean ε", "lowest_plasmon_eV": 19.71, "interband_onset_eV": null, "reflectance_percent": {"450 nm": 45, "550 nm": 48, "633 nm": 47, "650 nm": 47}, "permittivity_at_633_nm": {"ε1": 2.3, "ε2": 17}, "dip_in_reflectance": {"wavelength_nm": 430, "reflectance_percent": 44}, "interband_ε2": {"0.5 eV": 60, "0.75 eV": 49, "1 eV": 36, "1.25 eV": 25, "1.5 eV": 17, "2 eV": 17, "3 eV": 16, "5 eV": 8.5}, "colour_CIELAB": {"L*": 75, "a*": -1, "b*": 3, "C*": 3}, "sunlight_absorbed_by_an_opaque_piece_percent": 42, "daylight_through_a_10_nm_film_percent": 28, "width_of_hyperbolic_range_eV": 0.0, "absorption_of_a_small_sphere_in_water_um2_per_um3": {"400 to 700 nm": 14, "700 to 1350 nm": 6.6}, "mean_interband_ε2_from_800_to_2500_nm": 36}, "structure": {"cell": {"a": 3.121, "c": 20.436}, "sites": [["Ta", "6c", 0, 0, 0.2255], ["Ga", "3a", 0, 0, 0], ["C", "3b", 0, 0, 0.5]], "relaxed_in": "r²SCAN", "starting_structure": "a calculated one from the Alexandria database"}, "ground_state": {"method": "r²SCAN", "program": "dft", "energy_above_hull_meV_per_atom": 108, "magnetic_order": "none"}, "notes_on_the_results": {"notes": ["The free electrons' plasma energy is 5.37 eV (5.5 across c and 5.2 along c). The mean ε₁ first rises through zero at 1.79 eV, but with an ε₂ of 15 that is too damped to count as a plasmon. The lowest zero that is sharp, or has little loss, is the plasmon at 19.71 eV.", "Up to 8 eV, the mean ε₂ of the transitions between bands has local peaks of 18 at 3.2 eV, 12 at 5.7 eV and 8.9 at 7.6 eV. It is already over 1 at 0.3 eV, the lowest energy that is looked at, so no onset is given. A clear window, in which it stays under 1 just above the plasmon, is looked for only where the plasmon lies under 5 eV.", "At 633 nm, by axis, ε is 1.9 + 20i across c and 3.3 + 9.3i along c. Depending on the polarisation, it reflects 52% across c and 36% along c, a contrast of 17 points by the unrounded values.", "Between 0.5 and 5 eV, a small sphere of it in water absorbs with its most prominent peak at 4.78 eV, where its cross-section for each volume is 54 μm² per μm³ and ε is −0.88 + 8.3i for the polarisation that absorbs most. The sphere's plasmon needs ε₁ near −3.5 and a small ε₂.", "From 6.40 eV to 7.58 eV, ε₁ is negative for one polarisation and positive for another, and that is the widest of several such stretches. But to count as hyperbolic it has to be larger in size than ε₂ in both, and no such range is 0.05 eV wide. Within that stretch it comes nearest at 6.96 eV, where ε is −1.9 + 6.3i across c and 2.7 + 8.8i along c.", "The remaining notes are on the crystal's structure and ground state.", "The crystal's relaxation began in space group C2/m with 4 atoms in the primitive cell, and ended within 0.03 Å of the higher symmetry of space group R-3m.", "The crystal lies 108 meV per atom above another structure of this formula, one from the Materials Project in space group P6_3/mmc."]}, "run_times": {"this_property": ["r²SCAN single point with independent-particle optics (4 atoms, 1,152 k-points, 51 bands, k·p interpolation between the k-points): 49 s on 4 vCPUs (AMD EPYC)."]}}